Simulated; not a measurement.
{"formula": "YBi2O4Br", "space_group": "P4/mmm", "property": "infrared spectrum", "method": {"name": "r²SCAN, from the harmonic vibrations at Γ and the Born charges", "program": "dft", "known_error": "In our tests of r²SCAN on 200 measured infrared and Raman lines of 41 crystals, half of the frequencies were within 1.6% and nine in ten within 7%, soft ones worst, but no intensity was compared with a measurement."}, "notes": ["By symmetry, the optical modes are 2A1g + B1g + 3Eg, seen in Raman spectra alone; 3A2u + 4Eu, seen in infrared spectra alone; and B2u, seen in neither.", "Only a few kinds of bond are examined in naming a mode's motion, so it may also stretch others.", "The lines are at their harmonic, transverse frequencies. Stability away from Γ wasn't calculated. Intensities are areas, averaged over directions and for a mole of the formula as it's written. A relative one has the largest as 100, and is null where symmetry forbids the line. Brackets give the direction of the field that is absorbed. Only the main shares of the kinetic energy are given.", "The values leave out spin–orbit coupling.", "The remaining notes are on the crystal's structure and ground state.", "The gap in r²SCAN is typically 20 to 30% too narrow, by our tests.", "With spin–orbit coupling a gap in r²SCAN is usually too narrow, so it needn't be nearer the real one than the gap without."], "structure": {"cell": {"a": 3.879, "c": 9.26}, "sites": [["Y", "1a", 0, 0, 0], ["Bi", "2h", 0.5, 0.5, 0.2679], ["O", "4i", 0, 0.5, 0.1488], ["Br", "1b", 0, 0, 0.5]], "relaxed_in": "r²SCAN", "starting_structure": "a measured one from the Crystallography Open Database"}, "values": {"infrared_active_lines": 7, "strongest_line_cm-1": 277, "its_intensity_km_per_mol": 4524, "total_intensity_km_per_mol": 7185, "highest_polar_longitudinal_frequency_cm-1": 542, "lines": [{"frequency_cm-1": 58, "symmetry": "Eg", "relative_intensity": null, "raman_active": true, "kinetic_energy": "Bi 96%"}, {"frequency_cm-1": 69, "symmetry": "Eu (⊥ c)", "relative_intensity": 6, "raman_active": false, "kinetic_energy": "Br 86%"}, {"frequency_cm-1": 81, "symmetry": "A2u (∥ c)", "relative_intensity": 3, "raman_active": false, "kinetic_energy": "Br 86%"}, {"frequency_cm-1": 123, "symmetry": "A1g", "relative_intensity": null, "raman_active": true, "kinetic_energy": "Bi 96%"}, {"frequency_cm-1": 132, "symmetry": "Eu (⊥ c)", "relative_intensity": 2, "raman_active": false, "kinetic_energy": "Y 72%, Bi 20%"}, {"frequency_cm-1": 238, "symmetry": "A2u (∥ c)", "relative_intensity": 0, "raman_active": false, "kinetic_energy": "Y 73%, Bi 24%"}, {"frequency_cm-1": 271, "symmetry": "Eg", "relative_intensity": null, "raman_active": true, "kinetic_energy": "O 96%", "motion": "stretches Bi–O and Y–O"}, {"frequency_cm-1": 277, "symmetry": "Eu (⊥ c)", "relative_intensity": 100, "raman_active": false, "kinetic_energy": "O 83%", "motion": "stretches Y–O"}, {"frequency_cm-1": 310, "symmetry": "B2u", "relative_intensity": null, "raman_active": false, "kinetic_energy": "O 100%", "motion": "stretches Y–O and Bi–O"}, {"frequency_cm-1": 422, "symmetry": "A2u (∥ c)", "relative_intensity": 32, "raman_active": false, "kinetic_energy": "O 88%", "motion": "stretches Y–O"}, {"frequency_cm-1": 429, "symmetry": "B1g", "relative_intensity": null, "raman_active": true, "kinetic_energy": "O 100%", "motion": "stretches Y–O and Bi–O"}, {"frequency_cm-1": 460, "symmetry": "Eg", "relative_intensity": null, "raman_active": true, "kinetic_energy": "O 100%", "motion": "stretches Bi–O and Y–O"}, {"frequency_cm-1": 462, "symmetry": "Eu (⊥ c)", "relative_intensity": 16, "raman_active": false, "kinetic_energy": "O 100%", "motion": "stretches Bi–O"}, {"frequency_cm-1": 543, "symmetry": "A1g", "relative_intensity": null, "raman_active": true, "kinetic_energy": "O 96%", "motion": "stretches Y–O and Bi–O"}]}, "ground_state": {"method": "r²SCAN", "program": "dft", "energy_above_hull_meV_per_atom": 0, "magnetic_order": "none"}, "notes_on_the_results": {"notes": ["The Born charges, as means over directions and each element's atoms, are 4.15 for Y, 4.32 for Bi, −2.73 for O and −1.85 for Br. A line's dipole needn't follow from the mean Born charges, since their principal values run from 2.79 to 5.08 for Bi and from −3.85 to −2.14 for O."]}, "run_times": {"this_property": ["r²SCAN DFPT Γ-point phonons, permittivity and Born charges with their ground state (8 atoms, 100 k-points, further k-points of its own for the field's response): 19 s on 16 vCPUs (AMD EPYC)."]}}